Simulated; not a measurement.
{"formula": "Ni2MnCl6", "space_group": "C2/m", "property": "orbital make-up of the electronic states", "method": {"name": "r²SCAN+U+rVV10 (U = 2.4 eV on Ni and 1.7 eV on Mn), with Löwdin's projections of the states", "program": "our DFT code", "known_error": "In our tests on eleven compounds of Cr to Ni, VASP's U, which acts on other orbitals than our DFT code's, gave the d states 1 to 9 points more of the valence edge, in one made the lowest empty state another band's, and moved the d states' centre up by up to 0.4 eV and the anion's p down by up to 0.6 in the five where those were compared, while another choice of orbitals often changes a share by 10 to 60% of itself."}, "notes": ["Our DFT code projects the states on free atoms' orbitals, made orthogonal by Löwdin's method, and our own script averages over energy, so counts and shares are approximate.", "A shell's centre is the mean energy of the middle 80% of its filled states, over all its element's atoms, and its marks are the means around their 10% and 90% points. Its count includes its share of the bonds, so a formally empty shell has one too.", "Energies are from the valence-band top, and states are counted down to −12 eV, or −17 for Cl 3p. A shell may have gaps between its marks, so its centre is a mean and needn't be a level. Weight in a distant band can pull a mark far out, and the centre too.", "The U lowers the filled states of the shell that it acts on and raises the empty ones, so these figures depend on its size.", "The shares of the highest filled and the lowest empty state are means over any states that are degenerate with them. Those within 0.3 eV can differ, since a flatter band nearby can outweigh that state.", "The rest of the states lies in shells that aren't named, such as most elements' outer s, or in no orbital, as between the atoms. Most metals' empty p shells aren't projected on, so their neighbours' counts and shares take in part of that weight.", "The remaining notes are on the crystal's structure and ground state.", "In our tests on five chlorides and bromides, the gap in r²SCAN with a U was up to 1.5 eV too narrow.", "r²SCAN+U+rVV10 can choose the wrong magnetic order, or give one to a crystal that really has none."], "values": {"filled_shells": {"Ni 3d": {"electrons_per_atom": 8.3, "centre_eV": -3.6, "lower_mark_eV": -5.6, "upper_mark_eV": -1.9}, "Mn 3d": {"electrons_per_atom": 5.2, "centre_eV": -2.75, "lower_mark_eV": -4.3, "upper_mark_eV": -0.5}, "Cl 3p": {"electrons_per_atom": 5.6, "centre_eV": -2.73, "lower_mark_eV": -4.8, "upper_mark_eV": -1.0}}, "shares_within_0.3_eV_of_the_valence_band_top_percent": {"Cl 3p": 63, "Mn 3d": 35, "Ni 3d": 1, "the rest": 1}, "shares_within_0.3_eV_of_the_conduction_band_bottom_percent": {"Ni 3d": 81, "Cl 3p": 16, "the rest": 2}, "shares_of_the_highest_filled_state_percent": {"Cl 3p": 67, "Mn 3d": 31, "Ni 3d": 1}, "shares_of_the_lowest_empty_state_percent": {"Ni 3d": 81, "Cl 3p": 15, "Mn 3d": 1, "the rest": 3}}, "structure": {"cell": {"a": 13.111, "b": 3.532, "c": 8.443, "beta": 105.43}, "sites": [["Ni", "4i", 0.3318, 0, 0.6627], ["Mn", "2a", 0, 0, 0], ["Cl", "4i", 0.0382, 0, 0.3105], ["Cl", "4i", 0.2982, 0, 0.3691], ["Cl", "4i", 0.3591, 0, 0.9576]], "relaxed_in": "r²SCAN+U+rVV10 (U = 2.4 eV on Ni and 1.7 eV on Mn)", "starting_structure": "a calculated one from the Alexandria database"}, "ground_state": {"method": "r²SCAN+U+rVV10", "program": "our DFT code", "energy_above_hull_meV_per_atom": 9, "magnetic_order": "antiferromagnetic"}, "run_times": {"this_property": ["Our DFT code, r²SCAN+U+rVV10 single point with density of states (18 atoms, 8×8×8 k-mesh, 16×16×16 k-mesh for the density of states, spin-polarised): 3.0 min on 16 vCPUs (AMD EPYC)."]}}